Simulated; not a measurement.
{"formula": "Ag14ZnSb", "space_group": "Amm2", "property": "Mössbauer parameters", "of": {"nucleus": "121Sb"}, "method": {"name": "r²SCAN", "program": "dft", "known_error": "In our tests its isomer shifts missed 16 measured ones by 0.5 mm/s on average, and its quadrupole couplings missed 83 measured ones of various elements, three of them Sb's, by 10% in the median."}, "notes": ["The parameters are for atoms at rest. Velocities are for the γ ray of 37.13 keV. The coupling is eQVzz, for the ground level's tabulated quadrupole moment Q of −543 mb (Stone, IAEA, INDC(NDS)-0833, 2021).", "The isomer shift is against InSb, from the density at the nucleus by a straight line that is fitted to the measured shifts of 16 sites. In our tests that line put InSb itself at +0.47 mm/s, and not at zero. How well it ranks similar crystals hasn't been tested.", "Spin–orbit coupling is left out, which can move the gradients at and beside Sb. In our tests it moved some heavy elements' by next to nothing, and Bi's in Bi₂Se₃ by over half."], "caution": "Some of these results are doubtful; see the notes after them.", "structure": {"cell": {"a": 9.521, "b": 5.861, "c": 10.108}, "sites": [["Ag", "2a", 0, 0, 0], ["Ag", "2a", 0, 0, 0.4998], ["Ag", "4c", 0.2435, 0, 0.6663], ["Ag", "4c", 0.2512, 0, 0.1691], ["Ag", "4d", 0, 0.2482, 0.2497], ["Ag", "4e", 0.5, 0.2481, 0.5835], ["Ag", "8f", 0.247, 0.2448, 0.4185], ["Zn", "2b", 0.5, 0, 0.3306], ["Sb", "2b", 0.5, 0, 0.8344]], "relaxed_in": "r²SCAN", "starting_structure": "a calculated one from the Alexandria database"}, "values": {"sites": {"Sb": {"isomer_shift_mm_per_s": -1.65, "quadrupole_coupling_mm_per_s": 0.81}}}, "ground_state": {"method": "r²SCAN", "program": "dft", "energy_above_hull_meV_per_atom": 39, "magnetic_order": "none"}, "notes_on_the_results": {"notes": ["At Sb, a coarser mesh of k-points changes the quadrupole coupling by 0.42 mm/s.", "So its gradient, in 10²¹ V/m², isn't given as a value: Vzz = −1.86 along a and η = 0.40.", "By Löwdin's projections, Sb's valence shell holds 1.84 s and 3.95 p electrons, of which the p orbital along the axis of Vzz holds 1.33 electrons, and the two across it 1.31 each on average. These counts move charge from anions to cations, so they compare only between sites with like neighbours, and to about 0.03 electron. In our tests an imbalance of under 0.2 electron followed the gradient poorly. In a few test crystals an s electron was worth about −19 mm/s of shift, and a p electron +1."]}, "run_times": {"this_property": ["r²SCAN single point with electric field gradients, 2 runs (16 atoms): 30 s (336 k-points) and 53 s (847 k-points) on 16 vCPUs (Intel Xeon).", "r²SCAN single point (16 atoms, 864 k-points): 2.1 min on 16 vCPUs (Intel Xeon).", "Together these used 55 vCPU-minutes."]}}